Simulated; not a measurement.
{"formula": "BeSe", "space_group": "P6_3mc", "property": "point defect", "of": {"defect": "interstitial H"}, "method": {"name": "HSE06 supercell at one k-point, with the atoms held where r²SCAN left them after a search in PBEsol, and corrected for its size", "program": "VASP 6.6.1, with our DFT code for the band gap and the permittivities, and pydefect 0.10.1 for the correction", "known_error": "Hydrogen's levels were 0.09 eV from measured ones on average in eight semiconductors, though in wide gaps it came out deep where a shallow state is also seen."}, "notes": ["Charges from +1 to −1 were calculated, in a supercell of 56 atoms whose images lie 9.6 Å apart. There, at one mean-value k-point, away from Γ, VASP relaxed eleven defect structures with PBEsol, and then, with r²SCAN, the best at each charge that the defect held. A relaxation stops, often at its first step in the second functional, once it is predicted to gain under 4 meV more in the first or 8 meV in the second, and that gain is counted. One that runs out of steps may have up to 50 meV left. The size correction (after Kumagai and Oba) uses a static permittivity of 7.3 to 7.7 by axis.", "Only the nearest neighbours are listed, so longer bonds may be left out.", "The remaining notes are on the crystal's structure and ground state.", "The gap in r²SCAN is typically 20 to 30% too narrow, by our tests."], "caution": "Some of these results are doubtful; see the notes after them.", "structure": {"cell": {"a": 3.64, "c": 6.004}, "sites": [["Be", "2b", "1/3", "2/3", 0], ["Se", "2b", "1/3", "2/3", 0.3738]], "relaxed_in": "r²SCAN", "starting_structure": "a calculated one from the Alexandria database"}, "values": {"host_band_gap_eV": 4.12, "stable_charges": [1, -1], "transition_levels": [{"charges": "+1/-1", "above_valence_band_eV": 1.47, "below_conduction_band_eV": 2.65}]}, "ground_state": {"method": "r²SCAN", "program": "our DFT code", "energy_above_hull_meV_per_atom": 7, "magnetic_order": "none"}, "notes_on_the_results": {"notes": ["VASP then ran HSE06 on four of the defect's structures and on the perfect cell, with the atoms held. Those are the states that were stable in r²SCAN or might become so, and the hybrid hasn't tested any other charge. The valence-band top is the perfect cell's highest level, moved by r²SCAN's step from its k-point to the true top, and the gap of 4.1 eV is HSE06's by our DFT code.", "As the Fermi level rises through the gap, the defect's charge goes from +1 to −1. (+1/−1) lies 1.47 eV above the valence-band top and 2.65 eV below the conduction-band bottom. It takes more than one electron at once (negative U), and there the charge 0 lies 0.50 eV higher.", "Counting from the valence-band top, the study from r²SCAN's energies, in the same gap, has (+1/−1) at 1.46 eV.", "At a charge of +1, it has 1 Se at 1.50 Å and 1 Be at 1.81 Å. At a charge of −1, it has 2 Be at 1.43 Å, and 2 Be atoms have moved 0.7 Å towards it.", "HSE06 often makes so wide a gap too narrow, by a few tenths of an eV or, in the widest, by over 2 eV, so levels may lie further from one edge or both than is given, and one just inside the true gap may be missed.", "The remaining notes are on the crystal's structure and ground state.", "The crystal lies 7 meV per atom above another structure of this formula, one from the Materials Project in space group F-43m."]}, "run_times": {"this_property": ["Our DFT code, r²SCAN single point (4 atoms, 196 k-points): 4 s on 4 vCPUs (Intel Xeon).", "Our DFT code, HSE06 single point with band energies (4 atoms, 75 k-points, bands at 4 k-points): 7 s on 16 vCPUs (AMD EPYC).", "Our DFT code, r²SCAN single point with band energies (4 atoms, 320 k-points, bands at 4 k-points): 4 s on 4 vCPUs (Intel Xeon).", "Our DFT code, r²SCAN DFPT Γ-point phonons, permittivity and Born charges with their ground state (4 atoms, 196 k-points, further k-points of its own for the field's response): 19 s on 4 vCPUs (AMD EPYC).", "pydefect, finite-size charge corrections, 16 runs: 2 to 3 s each on 4 vCPUs, summing to 34 s.", "Its runs, timed or not, include those on the perfect crystal, and the semilocal search for the defect's structures."]}}